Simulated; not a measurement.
{"formula": "Ag2Nb3AsS6", "space_group": "Amm2", "property": "relaxed structure and formation energy", "method": {"name": "r²SCAN", "program": "dft", "known_error": "On compounds other than oxides and halides in our tests, it missed measured formation enthalpies by 0.06 eV per atom and volumes by 1.6% on average. Its competing phases and elements may have used any of our builds. Put on one zero, their energies agreed within 0.13 meV per atom in nine of ten, but about one magnetic run in fifty ended in another state."}, "notes": ["The hull is built from a list of measured and predicted phases of these elements, in the same method. Most of those were relaxed by a learned potential and then loosely by DFT, which in a few left the potential's cell as it was.", "In our tests the cohesive energies of 22 transition metals missed by 0.4 eV per atom on average, and a compound carries its elements' errors in proportion.", "The states at the Fermi level are averaged over about 0.1 eV.", "A label such as Nb1 counts that element's sites, in the structure's order.", "Our list of phases has no other structure of this formula, so none was compared."], "structure": {"cell": {"a": 8.105, "b": 9.904, "c": 5.756}, "sites": [["Ag", "4d", 0, 0.1733, 0], ["Nb", "2b", 0.5, 0, 0.0492], ["Nb", "4e", 0.5, 0.1669, 0.5564], ["As", "2a", 0, 0, 0.366], ["S", "4c", 0.3104, 0, 0.382], ["S", "8f", 0.3054, 0.1675, 0.8897]], "relaxed_in": "r²SCAN", "before_relaxation": {"source": "a calculated one, made by putting other elements into a structure from the Materials Project or the Crystallography Open Database and relaxing it with the learned potential PET-OMat", "space_group": "Amm2", "cell": {"a": 8.138, "b": 9.982, "c": 5.79}, "sites": [["Ag", "4d", 0, 0.1716, 0], ["Nb", "2b", 0.5, 0, 0.0704], ["Nb", "4e", 0.5, 0.1674, 0.5738], ["As", "2a", 0, 0, 0.3674], ["S", "4c", 0.3093, 0, 0.4036], ["S", "8f", 0.306, 0.1673, 0.9077]]}}, "values": {"formation_energy_eV_per_atom": -0.875, "energy_above_hull_meV_per_atom": 62, "cohesive_energy_eV_per_atom": 4.68, "band_gap_eV": 0.0, "states_at_fermi_level_per_eV_per_atom": 0.58, "unenhanced_sommerfeld_coefficient_mJ_per_K2_per_mol_of_atoms": 1.37, "density_g_per_cm3": 5.47, "volume_Å3_per_atom": 19.25, "magnetic_order": "none", "dimensions_of_bonding": 3, "is_polar": true, "nearest_neighbours_Å": {"Nb–S": 2.46, "As–S": 2.52, "Ag–S": 2.56}, "neighbours": {"Ag": "2 S at 2.56 Å, 2 As at 2.72 and 3.33 Å and 2 Ag at 3.25 Å [AgS₂As₂, with angles of 88, 100, 143 and 151°]", "Nb1": "6 S (2 at 2.46 and 4 at 2.47 Å) and 6 Nb (2 at 3.28, 2 at 3.30 and 2 at 3.36 Å) [NbS₆ trigonal prism]", "Nb2": "6 S (4 at 2.47 and 2 at 2.48 Å) and 6 Nb at 3.28 to 3.36 Å [NbS₆ trigonal prism]", "As": "2 S at 2.52 Å and 4 Ag (2 at 2.72 and 2 at 3.33 Å)", "S1": "3 Nb (1 at 2.46 and 2 at 2.47 Å) and 1 As at 2.52 Å", "S2": "3 Nb (2 at 2.47 and 1 at 2.48 Å) and 1 Ag at 2.56 Å"}, "lowest_mixture_of_other_formulas": [{"formula": "AgNbS2", "space_group": "P6_3/mmc", "share_of_atoms": 0.5, "formation_energy_eV_per_atom": -0.944, "structure_is_from": "OQMD"}, {"formula": "AgNb3S6", "space_group": "P6_3/mcm", "share_of_atoms": 0.417, "formation_energy_eV_per_atom": -1.116, "structure_is_by_analogy": true}, {"formula": "As", "share_of_atoms": 0.083}], "energy_above_that_mixture_meV_per_atom": 62}, "notes_on_the_results": {"notes": ["DFT reaches this structure both by itself and after a learned potential has taken the relaxation's first steps. No distortion of lower symmetry was looked for, except any that an order of spins or orbitals brings, so the crystal may be unstable against one.", "Through its 6 S, each Nb shares edges with 6 Nb. That count leaves out Ag and As.", "The formation energy is relative to fcc Ag, bcc Nb, black As (not its usual form) and orthorhombic S₈.", "No lower state came from starting with parallel or opposed spins. The first, coarse run had moments, which died in the relaxation."]}, "run_times": {"relaxation_and_ground_state": ["The learned potential PET-MAD, first guess at the structure, which DFT may not use (12 atoms): 14 s on 4 vCPUs (AMD EPYC).", "r²SCAN single point, 12 runs: from 18 s to 1.8 min (both of those: 12 atoms, 144 k-points, spin-polarised, light settings) on 4 vCPUs, summing to 8.2 min.", "r²SCAN relaxation, 4 runs (12 atoms, spin-polarised): from 43 s (60 k-points, 5 steps) to 99 s (180 k-points, 6 steps) on 4 vCPUs (Intel Xeon), summing to 4.5 min.", "r²SCAN single point with band energies (12 atoms, 192 k-points, bands at 188 k-points): 40 s on 4 vCPUs (AMD EPYC 9R45).", "Together these used 55 vCPU-minutes."]}}